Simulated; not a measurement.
{"formula": "Ga2Te3", "space_group": "Cc", "property": "point defect", "of": {"defect": "Te vacancy", "site": ["Te", "4a", 0.1275, 0.4176, 0.3581]}, "method": {"name": "HSE06 supercell at one k-point, with the atoms held where r²SCAN+rVV10 left them after a search in PBEsol, and corrected for its size", "program": "VASP 6.6.1, with our DFT code for the band gap and the permittivities, and pydefect 0.10.1 for the correction", "known_error": "Seven anion vacancies' levels were 0.5 eV from measured ones on average."}, "notes": ["Charges from +2 to −2 were calculated, in a supercell of 50 atoms whose images lie 11.7 Å apart. There, at one mean-value k-point, away from Γ, VASP relaxed 14 defect structures with PBEsol, and then, with r²SCAN+rVV10, the best at each charge that the defect held. A relaxation stops, often at its first step in the second functional, once it is predicted to gain under 4 meV more in the first or 8 meV in the second, and that gain is counted. One that runs out of steps may have up to 50 meV left. The size correction (after Kumagai and Oba) uses a static permittivity of 12.0 to 15.3 by axis. Of three sites it is on the one that is lowest at a charge of +2, by 0.54 and 0.64 eV in PBEsol. Its other charges were started only there, and on another site its levels may differ.", "The remaining notes are on the crystal's structure and ground state.", "Without spin–orbit coupling, a narrow gap in r²SCAN+rVV10 of a compound of Sb, Te, Hg or Tl can be too wide as well as too narrow.", "With spin–orbit coupling a gap in r²SCAN+rVV10 is usually too narrow, so it needn't be nearer the real one than the gap without."], "structure": {"cell": {"a": 7.231, "b": 12.634, "c": 7.21, "beta": 108.83}, "sites": [["Ga", "4a", 0, 0.0866, 0], ["Ga", "4a", 0.0283, 0.2497, 0.5032], ["Te", "4a", 0.1275, 0.4176, 0.3581], ["Te", "4a", 0.1384, 0.2637, 0.8915], ["Te", "4a", 0.1697, 0.0772, 0.3873]], "relaxed_in": "r²SCAN+rVV10", "starting_structure": "a calculated one from the Materials Project"}, "values": {"host_band_gap_eV": 1.35, "stable_charges": [0, -2], "further_charges_may_be_stable": true, "transition_levels": [{"charges": "0/-2", "above_valence_band_eV": 1.01, "below_conduction_band_eV": 0.34}]}, "ground_state": {"method": "r²SCAN+rVV10", "program": "our DFT code", "energy_above_hull_meV_per_atom": 0, "magnetic_order": "none"}, "notes_on_the_results": {"notes": ["VASP then ran HSE06 on three of the defect's structures and on the perfect cell, with the atoms held. Those are the states that were stable in r²SCAN or might become so, and the hybrid hasn't tested any other charge. The valence-band top is the perfect cell's highest level, moved by r²SCAN's step from its k-point to the true top, and the gap of 1.3 eV is HSE06's by our DFT code. These values leave out spin–orbit coupling, which narrows the ground state's gap by 0.16 eV.", "As the Fermi level rises through the gap, the defect's charge goes from 0 to −2. (0/−2) lies 1.01 eV above the valence-band top and 0.34 eV below the conduction-band bottom. It takes more than one electron at once, but there the charge −1 lies 0.03 eV higher, so near that a negative U isn't shown. No positive state was found to be stable in the gap.", "Counting from the valence-band top, the study from r²SCAN+rVV10's energies, in the same gap, has (0/−1) at 0.91 eV; (−1/−2) at 0.96 eV.", "At a charge of 0, its 2 nearest Ga (at first 2.56 Å away) move about 0.5 Å inwards. At a charge of −2, its 2 nearest Ga (at first 2.56 Å away) move about 0.65 Å inwards."]}, "run_times": {"this_property": ["Our DFT code, r²SCAN single point, 2 runs (10 atoms): 14 s (36 k-points) and 27 s (5×5×5 k-mesh) on 4 vCPUs (AMD EPYC).", "Our DFT code, r²SCAN single point with band energies (10 atoms, 36 k-points, bands at 79 k-points): 18 s on 16 vCPUs (AMD EPYC).", "Our DFT code, r²SCAN single point with band energies, 3 runs (10 atoms): from 18 s (4×4×4 k-mesh, bands at 4 k-points) to 26 s (36 k-points, bands at 46 k-points) on 4 vCPUs (AMD EPYC), summing to 68 s.", "Our DFT code, HSE06 single point with band energies (10 atoms, 60 k-points, bands at 5 k-points): 5.0 min on 16 vCPUs (AMD EPYC).", "Our DFT code, r²SCAN DFPT Γ-point phonons, permittivity and Born charges with their ground state (10 atoms, 80 k-points, 6×6×6 k-mesh for the density and further k-points of its own for the field's response): 3.9 min on 16 vCPUs (AMD EPYC).", "pydefect, finite-size charge corrections, 15 runs: 2 to 3 s each on 4 vCPUs, summing to 33 s.", "Its runs, timed or not, include those on the perfect crystal, and the semilocal search for the defect's structures."]}}